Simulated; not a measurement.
{"formula": "Ca4SiP4", "space_group": "P-43n", "property": "electric field gradients and quadrupole couplings", "method": {"name": "r²SCAN", "program": "dft", "known_error": "In our tests on 74 crystals, 83 quadrupole couplings of various elements lay typically 10% from the measured ones, and within 25% four times in five, though small ones can be far off."}, "notes": ["The gradients are for atoms at rest. Vzz is the tensor's principal value of largest size. A coupling is the size of eQVzz/h, for the isotope's tabulated quadrupole moment Q (Stone, IAEA, INDC(NDS)-0833, 2021). A site's number counts its element's sites in the structure's order.", "The remaining notes are on the crystal's structure and ground state.", "The gap in r²SCAN is typically 20 to 30% too narrow, by our tests."], "values": {"sites": {"Ca1": {"Vzz_1e21_V_per_m2": -0.31, "asymmetry": 0.0, "Vzz_axis": "along ⟨111⟩ (towards a neighbouring Si)", "isotope": "43Ca", "quadrupole_coupling_size_MHz": 0.304, "highest_NQR_line_MHz": 0.065}, "Ca2": {"Vzz_1e21_V_per_m2": -0.33, "asymmetry": 0.51, "Vzz_axis": "at 63° to its shortest bond (to P)", "isotope": "43Ca", "quadrupole_coupling_size_MHz": 0.329, "highest_NQR_line_MHz": 0.069}, "Si1": {"Vzz_1e21_V_per_m2": 0.0}, "Si2": {"Vzz_1e21_V_per_m2": 0.24, "asymmetry": 0.0}, "P1": {"Vzz_1e21_V_per_m2": 5.37, "asymmetry": 0.0}, "P2": {"Vzz_1e21_V_per_m2": 5.94, "asymmetry": 0.12}}}, "structure": {"cell": {"a": 11.858}, "sites": [["Ca", "8e", 0.1457, 0.1457, 0.1457], ["Ca", "24i", 0.0956, 0.3548, 0.8663], ["Si", "2a", 0, 0, 0], ["Si", "6c", 0.25, 0.5, 0], ["P", "8e", 0.3905, 0.3905, 0.3905], ["P", "24i", 0.1076, 0.3537, 0.6179]], "relaxed_in": "r²SCAN", "starting_structure": "a calculated one from the Materials Project"}, "ground_state": {"method": "r²SCAN", "program": "dft", "energy_above_hull_meV_per_atom": 0, "magnetic_order": "none"}, "run_times": {"this_property": ["r²SCAN single point with electric field gradients (72 atoms, 32 k-points): 45 s on 16 vCPUs (Intel Xeon)."]}}